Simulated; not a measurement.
{"formula": "SrAuZn2Al", "space_group": "Imm2", "property": "orbital make-up of the electronic states", "method": {"name": "r²SCAN, with Löwdin's projections of the states", "program": "our DFT code", "known_error": "In our tests on 61 crystals, our DFT code and VASP agreed within 0.05 eV on a centre and 1 point on a share nine times in ten, but another choice of orbitals often changes a share by 10 to 60% of itself, and typically moves a centre by 0.1 eV, or by 0.3 for an early metal's d and 0.7 for a metal's p."}, "notes": ["Our DFT code projects the states on free atoms' orbitals, made orthogonal by Löwdin's method, and our own script averages over energy, so counts and shares are approximate.", "A shell's centre is the mean energy of the middle 80% of its filled states, over all its element's atoms, and its marks are the means around their 10% and 90% points. Its count includes its share of the bonds, so a formally empty shell has one too.", "In our tests against measurement (in arXiv:1505.05245 and arXiv:2007.11150), r²SCAN put the d states of Zn and Cd 1.6 to 3.2 eV too high.", "Energies are from the Fermi level, and states are counted down to −12 eV, or −17 for Zn 3d and Al 3p. A shell may have gaps between its marks, so its centre is a mean and needn't be a level. Weight in a distant band can pull a mark far out, and the centre too.", "Densities of states are of both spins, and are converged to about 5%, except beside narrow peaks and in dips. Those at the Fermi level are averaged over about 0.1 eV, so beside a steep edge they take in its tail.", "The rest of the states lies in shells that aren't named, such as most elements' outer s, or in no orbital, as between the atoms. Most metals' empty p shells aren't projected on, so their neighbours' counts and shares take in part of that weight.", "The empty d shell of Sr is projected on for the shares, and not for the counts.", "The d shell of Sr is wide enough to take in part of the neighbours' states, so its weight at the Fermi level can be too high.", "These states are calculated without spin–orbit coupling, which would split Au 5d."], "values": {"filled_shells": {"Au 5d": {"electrons_per_atom": 9.7, "centre_eV": -5.08, "lower_mark_eV": -6.2, "upper_mark_eV": -4.1}, "Zn 3d": {"electrons_per_atom": 10.0, "centre_eV": -7.43, "lower_mark_eV": -7.8, "upper_mark_eV": -6.9}, "Al 3p": {"electrons_per_atom": 3.1, "centre_eV": -2.7, "lower_mark_eV": -6.7, "upper_mark_eV": -0.3}}, "states_at_the_fermi_level_per_eV_per_atom": 0.49, "mean_states_per_eV_per_atom_in_ranges_from_the_fermi_level": {"−1.5 to 0 eV": 0.42, "−0.3 to 0 eV": 0.54, "0 to 0.3 eV": 0.45, "0 to 1.5 eV": 0.37}, "shares_at_the_fermi_level_percent": {"Sr 4d": 32, "Al 3p": 27, "Au 5d": 4, "Zn 3d": 1, "the rest": 37}, "states_at_the_fermi_level_per_eV_per_atom_of_its_element": {"Sr 4d": 0.78, "Au 5d": 0.089, "Zn 3d": 0.01, "Al 3p": 0.67}}, "structure": {"cell": {"a": 4.308, "b": 4.355, "c": 11.076}, "sites": [["Sr", "2a", 0, 0, 0], ["Au", "2a", 0, 0, 0.3805], ["Zn", "2a", 0, 0, 0.6193], ["Zn", "2b", 0, 0.5, 0.244], ["Al", "2b", 0, 0.5, 0.7503]], "relaxed_in": "r²SCAN", "starting_structure": "a calculated one from the Alexandria database"}, "ground_state": {"method": "r²SCAN", "program": "our DFT code", "energy_above_hull_meV_per_atom": 31, "magnetic_order": "none"}, "notes_on_the_results": {"notes": ["Within 1.5 eV of the Fermi level the density of states, per eV and atom and averaged over about 0.1 eV, is highest (0.55) at −0.20 eV. Within 1.5 eV of the Fermi level it is lowest (0.29) at the upper end of that range."]}, "run_times": {"this_property": ["Our DFT code, r²SCAN single point with density of states, 2 runs (5 atoms, 9×9×9 k-mesh, 16×16×16 k-mesh for the density of states): 26 to 30 s each on 16 vCPUs (AMD EPYC).", "Of these, the runs added for the analysis of the shells (methods run: r²SCAN) used 8.0 vCPU-minutes.", "Of these, the runs added for the analysis of the Fermi level (methods run: r²SCAN) used 6.9 vCPU-minutes.", "A calculation may also rest on runs that weren't added for it."]}}